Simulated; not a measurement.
{"formula": "NiBr2", "space_group": "R-3m", "property": "magnetic ground state among collinear orders", "method": {"name": "r²SCAN+U+rVV10 (U = 2.4 eV on Ni)", "program": "dft", "known_error": "On oxides and halides with a U in our tests, it told rightly whether a magnet has a net moment or is an antiferromagnet in 158 of 184, missed measured ordered moments by 0.3 μB on average, and gave an order to 10 of 11 that really have none. Its competing phases and elements may have used one too. Put on one zero, their energies agreed within 0.13 meV per atom in nine of ten, but about one magnetic run in fifty ended in another state."}, "notes": ["The moments are spins alone, and a site's is that within a sphere whose radius is about 0.4 of its atom's shortest bond.", "In our tests on five chlorides and bromides, the gap in r²SCAN with a U was up to 1.5 eV too narrow."], "caution": "Some of these results are doubtful; see the notes after them.", "values": {"magnetic_order": "antiferromagnetic", "kind_of_order_is_decided_in_this_method": true, "net_moment_μB_per_formula_unit": 0.0, "site_moments_μB": {"Ni": [1.62, -1.62], "Br": [0.14, -0.14]}, "list_of_orders": [{"order": "the ground state's order (spins opposed in none of the Ni–Ni pairs at 3.66 Å, none at 6.34 Å and all at 6.50 Å)", "energy_meV_per_magnetic_atom": -2.7}, {"order": "parallel spins", "energy_meV_per_magnetic_atom": 0}, {"order": "spins opposed in 1/3 of the Ni–Ni pairs at 3.66 Å, 2/3 at 6.34 Å and 1/6 at 6.50 Å", "energy_meV_per_magnetic_atom": 0.9}, {"order": "spins opposed in 2/3 of the Ni–Ni pairs at 3.66 Å, 1/3 at 6.34 Å and 1/3 at 6.50 Å", "energy_meV_per_magnetic_atom": 7.3}]}, "structure": {"cell": {"a": 3.658, "c": 18.377}, "sites": [["Ni", "3a", 0, 0, 0], ["Br", "6c", 0, 0, 0.2554]], "relaxed_in": "r²SCAN+U+rVV10 (U = 2.4 eV on Ni)", "starting_structure": "a measured one from the Crystallography Open Database"}, "measured": ["The measured magnetic order is antiferromagnetic, in a helical pattern, at 4.2 K, by inelastic neutron scattering (Régnault et al., Journal de Physique, 1982).", "The measured ordered moment of its Ni atoms is 2 μB (quoted by McGuire, arXiv:1704.08225, 2017).", "A real order can be non-collinear, or repeat over a longer distance than any of the few arrangements that are calculated.", "An ordered moment that is measured by neutrons includes the orbital part, and in an antiferromagnet is lowered by zero-point fluctuations of the spins, while a calculated one is the spin within a sphere."], "ground_state": {"method": "r²SCAN+U+rVV10", "program": "dft", "energy_above_hull_meV_per_atom": 0}, "notes_on_the_results": {"notes": ["By their coarse meshes of k-points, the list's energies can be several meV off.", "Spins are parallel out to 6.34 Å, and opposed in all of the Ni–Ni pairs at 6.48 Å and in none at 7.32 Å. The spins form alternating (001) layers, 6.1 Å apart.", "This is the lowest state found from eight collinear starts. The list's distances and energies, per Ni, are from rougher runs with fewer k-points, on the structure relaxed from parallel spins. With the two compared states relaxed and with the full k-points, this state lies 2.8 meV per Ni below parallel spins. The list leaves out further states, from +8.4 up."]}}